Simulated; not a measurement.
{"material": "amorphous SiO₂/largely crystalline HfO₂ with an oxide layer of 50% Mg and 50% W, at 3.6×10¹⁴ cations/cm²", "family": "thinner and thicker dipole layers between amorphous silica and largely crystalline hafnia", "design": {"dopant": "Mg", "codopant": "W", "share": 50, "cations": 4}, "added_cations_1e14_per_cm2": {"Mg": 1.81, "W": 1.81}, "method": "Learned potentials made this structure. NEP89 quenched the two films, and PET-MAD relaxed them, and then, with every mass set to 25 u, melted the middle of the stack at 5000 K, held it at 3200 K for 4.5 ps, cooled it to 1400 K in 9 ps and then to 100 K, and relaxed it. r²SCAN at 500 eV (PAW, Γ point, dipole correction) then relaxed it for up to 12 steps, towards 0.12 eV/Å. Atoms tagged 0 stayed where the potentials put them, and those tagged 2 moved as one body. The undoped stacks' and crystalline oxides' values were calculated beforehand in the DFT code, with the same PAW files. A threshold shift is the vacuum step of a blank, which is the same stack with a layer of HfO₂, less this stack's. The blank's layer has as many cations as this one. What HSE06 adds to the blank is taken from a blank with eight. No cell was tested for whether bonds still join the silica to the hafnia.", "check_against_measurements": "At this dose the method failed its check. With La, Al and Y, mean shifts from the blank were 0.165 V off, where predicting no shift gives 0.166, though the three came out in the measured order. From the stack with no layer, which wasn't the check's zero, they were 0.05 V off. The measured values were interpolated or scaled from other doses, and the other elements and quantities are unchecked at this one. Measured with Mg alone, in other stacks: −0.2 V (Ritzenthaler et al., ICICDT 2015) and −0.5 V (Sato et al., VLSI Symposium 2008), both at unknown doses. No measured shift was compared for W.", "limits": "There is no silicon channel, gate metal or fixed charge, and the layer was put at the interface by hand. The potentials have no explicit long-range electrostatics. PET-MAD's energies favour large dipoles more than r²SCAN's do, so it probably exaggerates differences between layers. The slab's free faces can set its gap. The melt's height is fixed by an assumed volume for each oxide, which the added thickness mostly repeats.", "note": "This is one small glass. Its step scatters from glass to glass by 0.6 to 1.2 V, depending on the layer, so only the mean of many is a prediction. A state's shares are as the DFT code divides it among the atoms, and another division would give other shares.", "zero_of_the_shifts": "The blank only adds HfO₂ to HfO₂, which should shift nothing, yet its vacuum step lies 0.21 ± 0.05 V from that of the stack with no layer, for an unknown cause. So the zero of these shifts is unsure by about that much, and those from the blank were mostly more negative than the measured ones.", "threshold_shift_of_all_cells_V": {"mean": -0.209, "standard_error": 0.069, "cells": 128, "mean_from_the_stack_with_no_layer": 0.004}, "r2SCAN": {"vacuum_step_hafnia_less_silica_eV": -1.155, "slab_gap_eV": 3.294, "highest_filled_state_shares": {"O": 0.95, "Si": 0.0, "Hf": 0.05, "Mg": 0.0, "W": 0.0}, "lowest_empty_state_shares": {"O": 0.38, "Si": 0.0, "Hf": 0.07, "Mg": 0.0, "W": 0.54}, "threshold_shift_V": -0.687, "largest_force_left_eV_per_angstrom": 0.048, "dopants": {"Mg": {"effective_coordination_number": 4.52, "oxygen_bond_angstrom": 2.012, "share_of_its_oxygens_on_Si": 0.11, "share_of_its_oxygens_on_Hf": 1.0}, "W": {"effective_coordination_number": 4.24, "oxygen_bond_angstrom": 1.827, "share_of_its_oxygens_on_Si": 0.0, "share_of_its_oxygens_on_Hf": 0.8}}, "Si_O_Si_bridges": 46, "oxygens_on_one_Si": 4, "O_O_bonds": 0}, "structure_from_the_learned_potentials": {"cell_angstrom": [10.5, 10.5, 28.0], "elements": "O Si O Si O O O Si Si Si Si O O O O O O O Si O O O O O O O O Si Si O O O Si Si Si Si O O O O O Si O Si Si O O Si O O O Si Si Si O O Si O O O O O O O O O O Si Si O O Si O O O Hf Hf O O O O Hf Hf O O Hf O O O Hf Hf O Hf O O O O O O Hf Hf Hf O Hf Hf O O O O O O O O O Hf Hf Hf O O O O Hf Hf O O O Hf O O Hf O Hf Hf O Hf O O O O Hf O O O O O Mg Mg W O O O O O O W O", "tags": "000111001000100001110011001000101100001100001110000111111100111110111110122111221122221221111121112222111211111111122221222222111121212122122222111111111111", "positions_angstrom": [[5.39, 8.342, 5.809], [2.246, 3.444, 5.893], [2.34, 6.485, 7.877], [2.414, 8.97, 11.465], [9.108, 5.191, 10.68], [6.154, 9.239, 12.955], [1.194, 2.421, 5.175], [0.856, 8.887, 6.391], [7.8, 4.47, 10.039], [4.861, 2.137, 6.507], [2.404, 6.354, 6.248], [0.125, 1.775, 7.5], [9.463, 9.703, 10.563], [1.341, 10.381, 5.954], [5.27, 7.155, 8.124], [6.27, 3.005, 6.519], [5.158, 4.375, 8.368], [3.193, 3.76, 9.829], [1.749, 1.376, 11.236], [5.65, 6.756, 12.516], [3.773, 2.955, 5.6], [7.704, 4.504, 8.403], [9.223, 10.084, 13.302], [4.078, 4.756, 12.038], [3.962, 6.274, 5.879], [1.108, 8.76, 7.989], [2.433, 8.09, 10.1], [6.443, 4.4, 7.372], [5.823, 9.786, 6.422], [7.312, 9.922, 5.834], [7.212, 0.404, 10.181], [1.628, 7.661, 5.653], [5.658, 5.226, 12.041], [7.226, 2.909, 13.473], [0.986, 2.712, 8.48], [5.941, 8.342, 8.98], [6.418, 5.698, 6.38], [5.719, 9.681, 8.051], [2.682, 0.059, 11.202], [0.91, 8.889, 12.115], [4.353, 1.982, 8.058], [0.433, 1.247, 5.997], [5.031, 0.62, 5.949], [8.786, 10.09, 6.386], [10.186, 9.952, 11.99], [5.304, 8.44, 10.458], [3.628, 8.452, 12.381], [1.553, 7.498, 8.89], [9.752, 8.802, 6.123], [9.444, 0.815, 5.534], [1.853, 4.984, 5.558], [2.77, 4.076, 11.359], [0.151, 5.158, 10.166], [5.217, 8.257, 12.081], [0.374, 0.966, 12.06], [2.413, 2.627, 12.021], [6.766, 1.794, 10.863], [5.359, 2.398, 10.339], [0.121, 3.906, 9.127], [8.699, 10.322, 8.002], [7.553, 8.38, 9.271], [6.435, 5.164, 10.607], [6.6, 4.334, 13.004], [0.344, 6.616, 9.492], [1.43, 1.742, 9.701], [2.088, 3.343, 7.492], [1.379, 4.938, 11.247], [8.252, 9.848, 9.484], [4.513, 3.132, 9.166], [7.885, 2.914, 10.509], [6.622, 1.712, 12.494], [5.295, 6.881, 6.523], [8.662, 4.724, 15.645], [7.669, 0.522, 22.821], [7.341, 9.272, 21.007], [1.316, 5.717, 18.332], [7.399, 0.839, 17.339], [3.29, 5.8, 18.126], [10.11, 0.527, 22.77], [4.812, 9.278, 20.811], [0.804, 0.583, 19.197], [2.139, 2.258, 15.927], [0.979, 4.022, 21.296], [2.418, 4.021, 22.823], [4.859, 7.527, 22.769], [8.815, 5.772, 22.396], [3.488, 8.77, 17.271], [7.669, 4.022, 22.825], [2.092, 2.272, 21.008], [10.127, 2.153, 18.616], [5.263, 5.792, 18.57], [3.048, 2.959, 17.666], [7.416, 9.58, 14.471], [6.14, 0.332, 18.948], [2.419, 0.521, 22.822], [1.312, 0.522, 14.922], [5.742, 7.659, 19.115], [8.932, 0.41, 18.544], [7.341, 2.273, 21.009], [3.564, 5.771, 22.397], [3.564, 9.27, 22.396], [6.229, 4.024, 21.297], [6.665, 2.734, 14.982], [8.485, 6.913, 16.846], [10.286, 9.321, 18.702], [2.091, 9.272, 21.008], [0.686, 3.988, 19.111], [5.738, 3.94, 19.181], [10.35, 6.138, 16.908], [0.612, 3.2, 14.533], [8.677, 8.352, 18.076], [7.36, 5.674, 17.85], [0.767, 9.267, 16.914], [0.895, 7.536, 19.151], [6.998, 3.932, 16.712], [0.978, 0.522, 21.297], [8.815, 2.273, 22.398], [10.11, 4.027, 22.766], [10.064, 2.279, 20.812], [6.202, 10.398, 15.85], [7.67, 7.522, 22.822], [0.979, 7.522, 21.294], [8.814, 9.272, 22.397], [2.419, 7.521, 22.82], [10.063, 9.281, 20.811], [10.062, 5.781, 20.811], [4.672, 9.434, 18.757], [8.628, 0.484, 15.642], [0.178, 2.124, 16.721], [9.994, 1.342, 14.504], [2.091, 5.771, 21.008], [4.472, 2.182, 18.737], [6.228, 7.522, 21.296], [3.65, 3.086, 15.023], [6.228, 0.522, 21.296], [5.351, 5.087, 16.616], [7.342, 5.771, 21.01], [10.11, 7.527, 22.767], [3.541, 0.48, 19.059], [3.564, 2.271, 22.398], [4.814, 2.278, 20.814], [4.859, 4.026, 22.769], [4.86, 0.524, 22.768], [4.812, 5.781, 20.813], [1.628, 4.692, 16.331], [5.023, 1.626, 15.408], [3.574, 4.584, 16.332], [0.018, 4.793, 15.317], [3.436, 0.623, 16.111], [5.778, 2.214, 17.186], [0.196, 5.944, 14.098], [8.802, 2.653, 13.522], [8.238, 2.707, 17.778], [7.808, 7.876, 15.255], [2.33, 9.554, 16.034], [2.47, 8.426, 14.777]]}, "structure_after_r2SCAN": {"cell_angstrom": [10.5, 10.5, 28.0], "elements": "O Si O Si O O O Si Si Si Si O O O O O O O Si O O O O O O O O Si Si O O O Si Si Si Si O O O O O Si O Si Si O O Si O O O Si Si Si O O Si O O O O O O O O O O Si Si O O Si O O O Hf Hf O O O O Hf Hf O O Hf O O O Hf Hf O Hf O O O O O O Hf Hf Hf O Hf Hf O O O O O O O O O Hf Hf Hf O O O O Hf Hf O O O Hf O O Hf O Hf Hf O Hf O O O O Hf O O O O O Mg Mg W O O O O O O W O", "tags": "000111001000100001110011001000101100001100001110000111111100111110111110122111221122221221111121112222111211111111122221222222111121212122122222111111111111", "positions_angstrom": [[5.39, 8.342, 5.809], [2.246, 3.444, 5.893], [2.34, 6.485, 7.877], [2.404, 8.948, 11.456], [9.102, 5.174, 10.681], [6.131, 9.211, 12.878], [1.194, 2.421, 5.175], [0.856, 8.887, 6.391], [7.797, 4.448, 10.04], [4.861, 2.137, 6.507], [2.404, 6.354, 6.248], [0.125, 1.775, 7.5], [9.469, 9.665, 10.518], [1.341, 10.381, 5.954], [5.27, 7.155, 8.124], [6.27, 3.005, 6.519], [5.158, 4.375, 8.368], [3.178, 3.757, 9.814], [1.723, 1.346, 11.216], [5.615, 6.716, 12.51], [3.773, 2.955, 5.6], [7.704, 4.504, 8.403], [9.173, 9.98, 13.238], [4.061, 4.715, 12.031], [3.962, 6.274, 5.879], [1.108, 8.76, 7.989], [2.447, 8.075, 10.09], [6.443, 4.4, 7.372], [5.823, 9.786, 6.422], [7.312, 9.922, 5.834], [7.197, 0.38, 10.148], [1.628, 7.661, 5.653], [5.639, 5.183, 12.044], [7.126, 2.813, 13.455], [0.986, 2.712, 8.48], [5.941, 8.342, 8.98], [6.418, 5.698, 6.38], [5.719, 9.681, 8.051], [2.667, 0.037, 11.196], [0.896, 8.848, 12.084], [4.353, 1.982, 8.058], [0.433, 1.247, 5.997], [5.031, 0.62, 5.949], [8.786, 10.09, 6.386], [10.169, 9.902, 11.952], [5.278, 8.405, 10.439], [3.611, 8.431, 12.378], [1.553, 7.498, 8.89], [9.752, 8.802, 6.123], [9.444, 0.815, 5.534], [1.853, 4.984, 5.558], [2.751, 4.05, 11.348], [0.145, 5.155, 10.169], [5.187, 8.21, 12.052], [0.336, 0.921, 12.006], [2.391, 2.597, 11.992], [6.751, 1.77, 10.82], [5.352, 2.401, 10.317], [0.121, 3.906, 9.127], [8.699, 10.322, 8.002], [7.549, 8.362, 9.26], [6.434, 5.129, 10.621], [6.552, 4.271, 13.016], [0.344, 6.612, 9.491], [1.436, 1.725, 9.678], [2.088, 3.343, 7.492], [1.37, 4.924, 11.246], [8.246, 9.829, 9.469], [4.502, 3.137, 9.158], [7.882, 2.886, 10.488], [6.557, 1.652, 12.434], [5.295, 6.881, 6.523], [8.497, 4.467, 15.606], [7.423, 0.262, 22.687], [7.095, 9.012, 20.874], [1.118, 5.469, 18.224], [7.208, 0.592, 17.255], [3.085, 5.584, 18.02], [9.864, 0.267, 22.636], [4.566, 9.018, 20.678], [0.598, 0.335, 19.055], [2.017, 2.033, 15.837], [0.733, 3.762, 21.163], [2.172, 3.761, 22.689], [4.614, 7.267, 22.636], [8.569, 5.512, 22.263], [3.307, 8.509, 17.104], [7.423, 3.762, 22.691], [1.846, 2.012, 20.875], [9.926, 1.913, 18.495], [5.049, 5.557, 18.459], [2.872, 2.738, 17.571], [7.371, 9.39, 14.413], [5.919, 0.088, 18.848], [2.173, 0.261, 22.689], [1.158, 0.306, 14.835], [5.524, 7.418, 18.994], [8.74, 0.161, 18.437], [7.095, 2.013, 20.876], [3.318, 5.511, 22.264], [3.318, 9.01, 22.263], [5.983, 3.764, 21.164], [6.502, 2.564, 14.922], [8.305, 6.657, 16.71], [10.084, 9.065, 18.569], [1.845, 9.012, 20.874], [0.476, 3.728, 18.982], [5.56, 3.688, 19.024], [10.172, 5.912, 16.799], [0.551, 3.008, 14.409], [8.477, 8.128, 17.898], [7.157, 5.47, 17.755], [0.588, 9.027, 16.784], [0.673, 7.288, 19.026], [6.797, 3.7, 16.694], [0.732, 0.262, 21.163], [8.569, 2.013, 22.264], [9.864, 3.767, 22.633], [9.818, 2.019, 20.679], [6.073, 10.125, 15.77], [7.424, 7.262, 22.688], [0.733, 7.262, 21.161], [8.568, 9.012, 22.263], [2.173, 7.261, 22.687], [9.817, 9.021, 20.677], [9.817, 5.521, 20.678], [4.459, 9.182, 18.619], [8.481, 0.291, 15.583], [-0.018, 1.953, 16.566], [9.862, 1.2, 14.502], [1.845, 5.511, 20.874], [4.278, 1.916, 18.614], [5.983, 7.262, 21.163], [3.495, 2.87, 14.927], [5.982, 0.262, 21.162], [5.16, 4.864, 16.509], [7.096, 5.511, 20.877], [9.864, 7.267, 22.634], [3.326, 0.219, 18.899], [3.318, 2.011, 22.265], [4.568, 2.018, 20.68], [4.613, 3.766, 22.636], [4.614, 0.264, 22.635], [4.567, 5.521, 20.679], [1.444, 4.471, 16.247], [4.882, 1.392, 15.27], [3.386, 4.408, 16.197], [-0.161, 4.536, 15.221], [3.296, 0.379, 15.976], [5.586, 1.953, 17.071], [-0.014, 5.702, 14.008], [8.7, 2.556, 13.535], [8.051, 2.456, 17.71], [7.722, 7.644, 15.097], [2.144, 9.32, 15.898], [2.245, 8.199, 14.63]]}, "run_times": ["melt and quench of 2 cells with the learned potential PET-MAD, 64 runs (156 atoms): 2,168 to 6,032 s each on 4 vCPUs (AMD EPYC, Intel Xeon).", "r²SCAN relaxation, 128 runs (156 atoms): 76 to 901 s each on 16 vCPUs (AMD EPYC, Intel Xeon).", "HSE06 single point, 4 runs (156 atoms): 387 to 695 s each on 16 vCPUs (AMD EPYC)."]}